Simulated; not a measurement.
{"title": "Te(C₂H₅)₂(g) → TeC₂H₅* + C₂H₅*, at two bonded surface atoms (bare Ga and bare As) on GaAs(110)", "sort": "dissociative adsorption", "process": "epitaxy on GaAs from the vapour, or its doping, pretreatment or contamination", "equation": "Te(C₂H₅)₂(g) → TeC₂H₅* + C₂H₅*", "surface": "GaAs(110): unreconstructed, and the face of cleavage rather than the usual one of growth. It is clean. The site is two bonded surface atoms (Ga and As), which are bare. In the equation, * marks a group on the surface.", "molecules": ["diethyl telluride"], "series": [{"series": "dissociative adsorption, as the reaction changes (crystal: GaAs; face: (110); cover of the other sites: none; at two bonded surface atoms (bare Ga and bare As))", "what_changes": "the reaction", "here": "Te(C₂H₅)₂(g) → TeC₂H₅* + C₂H₅*"}, {"series": "dissociative adsorption, as the face changes (reaction: Te(C₂H₅)₂(g) → TeC₂H₅* + C₂H₅*; crystal: GaAs; cover of the other sites: none)", "what_changes": "the face", "here": "(110), at two bonded surface atoms (bare Ga and bare As)"}, {"series": "dissociative adsorption, as the crystal changes (reaction: Te(C₂H₅)₂(g) → TeC₂H₅* + C₂H₅*; face: (110); cover of the other sites: none; site: two bonded surface atoms)", "what_changes": "the crystal", "here": "GaAs, at two bonded surface atoms (bare Ga and bare As)"}], "method": {"slab": "The slab has 5 atomic layers, and was built at the bulk's r²SCAN+rVV10 lattice constants. Its lowest layer is held, as is the underside's ending of H. The top's reconstruction and cover were chosen, and weren't tested against others. For this record DFT relaxed all but the 24 held atoms of the slab's 72 (Ga₃₀As₃₀H₁₂), in a periodic cell of 11.98 by 11.30 Å at 90° (1.35 nm²) that is 27.5 Å high.", "dft": "Plane-wave PAW DFT in our DFT code, with a cutoff of 510 eV (around which the plane waves fade out), a 2×2 mesh of k-points shifted from Γ by 0.5 and 0.5 of a step, Gaussian smearing of 0.02 eV and a dipole correction. Each gas is one molecule in a box, at the same cutoff. Structures were converged on r²SCAN+rVV10's own forces, to 0.03 eV/Å unless a doubt says otherwise, by our optimiser, in which a learned potential only chooses the next point. Each energy is then a single point with a search for lower electronic states, magnetic ones included. The values in HSE06-D3(BJ), rev-vdW-DF2, RPBE and ωB97M-V are such single points on r²SCAN+rVV10's structures, and not those methods' own minima or saddles. RPBE has no dispersion term, so can put a state that dispersion binds, as it does a large adsorbed molecule, far too high.", "search": "Paths were searched with the potential PET-MAD (PET-MAD-S 1.6, learned from r²SCAN without spin), with D3(BJ) added. From 2 choices of reacting atoms it relaxed 143 poses with the bonds half made, tried to climb from 28 of them to saddles, and drove the bonds from 10 other starts, and found 8 paths, repeats included. The choices were of these sorts: TeC₂H₅ goes to the Ga atom and C₂H₅ to the As atom; TeC₂H₅ goes to the As atom and C₂H₅ to the Ga atom. 4 of the lowest paths were then tried in DFT. The record gives one that runs downhill from the gas if there is one, and otherwise the lowest, preferring those without side reactions. Each saddle has a negative curvature in DFT, and was followed down on both sides. A lower path, or another reaction altogether, may exist. Any barrier between the gas and the path's start wasn't searched for in DFT.", "zero_point_terms": "They are harmonic, from the vibrations of 17 atoms at and around the reacting bonds, with all the others held. Each is for r²SCAN+rVV10's own states, and needn't suit a method whose value is between others. None is given for a value whose free molecule isn't wholly among those atoms.", "warnings": "The optimiser's points go through the program's interface for dynamics, which can warn of a trajectory's energy whenever the search jumps to an unrelated structure. A real change of electronic state at a given structure shows against its single point, and is then listed as a doubt."}, "known_errors": ["This sort of step missed our check against measurements. Against 3 measured activation energies of hydrides' and HCl's sticking on Si(001) and Ge(001), with zero-point terms added and the lowest of our mechanisms for each, r²SCAN+rVV10 was off by 0.33 eV on average (98% of their mean size), and too low in each. On the same structures the error was 0.26 eV (77%) in HSE06-D3(BJ), 0.21 eV (62%) in rev-vdW-DF2, 0.19 eV (57%) in RPBE. An apparent activation energy of sticking is only a rough measure of the saddle's energy from the gas.", "In 94 random steps of this kind, a second search with two to four times the tries found a path more than 0.1 eV lower, or one with no barrier, in 6, where barriers averaged 1.0 eV. Six slower ones hadn't ended, and neither search can find a mechanism that wasn't among its routes.", "On our structures, mostly of non-metals, VASP's single points repeated 133 of r²SCAN+rVV10's barriers to 0.008 eV on average (1% of their mean size), and 159 reaction energies to 0.012 eV (1%). A finer k-mesh moved such values by under 0.01 eV on average (under 1%), and by 0.17 eV at most.", "Energies are electronic ones, extrapolated to no smearing, with no zero-point, thermal or entropy terms and no spin–orbit coupling. They hold for this slab and coverage, and the slab's size wasn't varied for this case."], "reacting_bonds": {"site_and_mechanism": "TeC₂H₅ goes to the Ga atom and C₂H₅ to the As atom", "bonds_to_form": ["Te73–Ga5", "C74–As2"], "bonds_to_break": ["Te73–C74"]}, "outcome": "One saddle was found on the path.", "values": [{"quantity": "barrier", "definition": "The energy of the saddle less that of the path's start.", "eV": {"r²SCAN+rVV10": 1.86, "HSE06-D3(BJ)": 1.98, "rev-vdW-DF2": 1.69, "RPBE": 1.7, "ωB97M-V": 2.3}, "agreement": "The slab's 4 methods with dispersion span 0.61 eV, or 33% of r²SCAN+rVV10's value.", "zero_point_term_to_add_eV": {"r²SCAN+rVV10": -0.06}}, {"quantity": "saddle's energy from the gas", "definition": "The energy of the saddle less that of the reactants apart. It's negative where the saddle lies below the gas's level.", "eV": {"r²SCAN+rVV10": 0.45, "HSE06-D3(BJ)": 0.33, "rev-vdW-DF2": 0.46, "RPBE": 1.41, "ωB97M-V": 0.89}, "agreement": "The slab's 4 methods with dispersion agree on the sign, and span 0.56 eV, or 124% of r²SCAN+rVV10's value. RPBE, without dispersion, has the same sign as r²SCAN+rVV10."}, {"quantity": "reverse barrier", "definition": "The energy of the saddle less that of the path's end.", "eV": {"r²SCAN+rVV10": 2.02, "HSE06-D3(BJ)": 2.25, "rev-vdW-DF2": 1.82, "RPBE": 1.65, "ωB97M-V": 2.54}, "agreement": "The slab's 4 methods with dispersion span 0.72 eV, or 36% of r²SCAN+rVV10's value.", "zero_point_term_to_add_eV": {"r²SCAN+rVV10": -0.06}}, {"quantity": "adsorption energy", "definition": "The energy of the path's start less that of the reactants apart. It's negative where the gas binds, before it reacts. Only places near the reacting sites were searched.", "eV": {"r²SCAN+rVV10": -1.41, "HSE06-D3(BJ)": -1.64, "rev-vdW-DF2": -1.23, "RPBE": -0.29, "ωB97M-V": -1.4}, "agreement": "The slab's 4 methods with dispersion agree on the sign, and span 0.41 eV, or 29% of r²SCAN+rVV10's value. RPBE, without dispersion, has the same sign as r²SCAN+rVV10."}, {"quantity": "reaction energy", "definition": "The energy of the path's end less that of the reactants apart. It's negative where the step releases energy. The product is the minimum in which this path ends, and may not be the lowest.", "eV": {"r²SCAN+rVV10": -1.58, "HSE06-D3(BJ)": -1.92, "rev-vdW-DF2": -1.35, "RPBE": -0.25, "ωB97M-V": -1.65}, "agreement": "The slab's 4 methods with dispersion agree on the sign, and span 0.57 eV, or 36% of r²SCAN+rVV10's value. RPBE, without dispersion, has the same sign as r²SCAN+rVV10."}, {"quantity": "reaction energy to the lowest product found", "definition": "The same equation's energy, to the lowest product of a separate search over sites and conformers, which a learned potential proposed and DFT relaxed. No path to that product was calculated. This case's series take this value. Its route or site, before it relaxed: TeC₂H₅ goes to the Ga atom and C₂H₅ to the As atom. In it As2 is bonded to C74, Ga4, Ga14 and Ga5; Ga5 is bonded to As3, As17, As2 and Te73; Te73 is bonded to C81 and Ga5; C74 is bonded to H79, H80, C75 and As2.", "eV": {"r²SCAN+rVV10": -1.63, "HSE06-D3(BJ)": -1.95, "rev-vdW-DF2": -1.42, "RPBE": -0.34, "ωB97M-V": -1.7}, "agreement": "The slab's 4 methods with dispersion agree on the sign, and span 0.53 eV, or 33% of r²SCAN+rVV10's value. RPBE, without dispersion, has the same sign as r²SCAN+rVV10."}], "rate_constants": {"about": "log₁₀ of rates in s⁻¹ over one saddle at one site, by harmonic transition-state theory. Each takes its method's energies, and r²SCAN+rVV10's quantum vibrations of the atoms that the zero-point terms cover, with those under 50 cm⁻¹ raised to that. The spread is that of the methods with dispersion. It isn't the whole error, since tunnelling, other paths, anharmonic motion and the other atoms' entropy are left out. None is given where a barrier is too low for the theory, or from a molecule that the method binds by under 3kT. They haven't been checked against measurements, and aren't rates of growth or etching.", "tables": [{"of": "From the path's start over the saddle. The molecule can desorb instead, so this doesn't rank gases by how readily they react.", "rates": [{"celsius": 400, "log10_per_second": {"r²SCAN+rVV10": -0.2, "HSE06-D3(BJ)": -1.1, "rev-vdW-DF2": 1.0, "RPBE": 1.0, "ωB97M-V": -3.5}, "spread_in_decades": 4.5}, {"celsius": 550, "log10_per_second": {"r²SCAN+rVV10": 2.3, "HSE06-D3(BJ)": 1.6, "rev-vdW-DF2": 3.3, "RPBE": 3.3, "ωB97M-V": -0.4}, "spread_in_decades": 3.7}, {"celsius": 700, "log10_per_second": {"r²SCAN+rVV10": 4.0, "HSE06-D3(BJ)": 3.4, "rev-vdW-DF2": 4.9, "RPBE": 4.9, "ωB97M-V": 1.8}, "spread_in_decades": 3.1}]}, {"of": "Backwards from the path's end over the saddle.", "rates": [{"celsius": 400, "log10_per_second": {"r²SCAN+rVV10": -1.3, "HSE06-D3(BJ)": -2.9, "rev-vdW-DF2": 0.3, "RPBE": 1.5, "ωB97M-V": -5.1}, "spread_in_decades": 5.4}, {"celsius": 550, "log10_per_second": {"r²SCAN+rVV10": 1.5, "HSE06-D3(BJ)": 0.1, "rev-vdW-DF2": 2.8, "RPBE": 3.7, "ωB97M-V": -1.7}, "spread_in_decades": 4.5}, {"celsius": 700, "log10_per_second": {"r²SCAN+rVV10": 3.4, "HSE06-D3(BJ)": 2.2, "rev-vdW-DF2": 4.5, "RPBE": 5.3, "ωB97M-V": 0.7}, "spread_in_decades": 3.8}]}]}, "states": {"about": "All of these are r²SCAN+rVV10's, unless a key names another method. An atom's number is its place in the cell, and a bonded neighbour is any atom within about 1.3 times the sum of the covalent radii, which at a saddle can be a mere contact. Energies count from the surface before the step, with any arriving gas far away. An imaginary wavenumber is from DFT's curvature along a direction that the optimiser's model gave, so its size is a lower limit. A slab's gap and edges are those of the whole thin slab at its k-points, surface states and underside included, so they aren't the material's own. Those points omit Γ, so they can overstate even the slab's gap, and serve only to compare states. Where a molecule has no bound empty level, its LUMO is a state of its box. The dipole is the whole cell's, and is positive where its positive end is on top.", "in_order": [{"state": "the surface before the step", "is": "a minimum", "bonded_neighbours_Å": {"As2": "Ga5 2.42, Ga4 2.42, Ga14 2.47", "Ga5": "As17 2.41, As2 2.42, As3 2.42"}, "bader_charges_e": {"As2": -0.63, "Ga5": 0.68}, "gap_eV": {"r²SCAN+rVV10": 1.73, "HSE06-D3(BJ)": 2.11}, "band_edges_from_the_vacuum_eV": {"r²SCAN+rVV10": {"highest_filled": -5.48, "lowest_empty": -3.75}, "HSE06-D3(BJ)": {"highest_filled": -5.66, "lowest_empty": -3.54}}, "dipole_e_Å": -0.12}, {"state": "the arriving gas", "is": "a molecule of C₄H₁₀Te", "lengths_Å": {"Te73–C74": 2.16}, "bonded_neighbours_Å": {"Te73": "C74 2.16, C81 2.16", "C74": "H80 1.09, H79 1.09, C75 1.52, Te73 2.16"}, "bader_charges_e": {"Te73": 0.35, "C74": -0.23}, "homo_lumo_gap_eV": {"r²SCAN+rVV10": 3.63, "HSE06-D3(BJ)": 4.23}}, {"state": "the path's start", "is": "a minimum", "energy_eV": -1.41, "lengths_Å": {"Te73–Ga5": 2.78, "C74–As2": 3.79, "Te73–C74": 2.17}, "bonded_neighbours_Å": {"As2": "Ga4 2.41, Ga14 2.46, Ga5 2.47", "Ga5": "As17 2.44, As3 2.45, As2 2.47, Te73 2.78", "Te73": "C81 2.17, C74 2.17, Ga5 2.78", "C74": "H79 1.09, H80 1.09, C75 1.51, Te73 2.17"}, "bader_charges_e": {"As2": -0.67, "Ga5": 0.68, "Te73": 0.5, "C74": -0.25, "sum over the atoms from the gas": 0.22}, "gap_eV": {"r²SCAN+rVV10": 1.76, "HSE06-D3(BJ)": 2.15}, "dipole_e_Å": 0.57}, {"state": "the saddle", "is": "a saddle", "energy_eV": 0.45, "lengths_Å": {"Te73–Ga5": 2.73, "C74–As2": 2.66, "Te73–C74": 2.98}, "angles_deg": {"C74–Te73–Ga5": 69, "Te73–C74–As2": 97}, "imaginary_wavenumber_per_cm": 272, "bonded_neighbours_Å": {"As2": "Ga4 2.41, Ga14 2.47, Ga5 2.51", "Ga5": "As17 2.43, As3 2.46, As2 2.51, Te73 2.73", "Te73": "C81 2.18, Ga5 2.73", "C74": "H79 1.07, H80 1.07, C75 1.48"}, "bader_charges_e": {"As2": -0.62, "Ga5": 0.69, "Te73": 0.04, "C74": -0.08, "sum over the atoms from the gas": 0.07}, "gap_eV": {"r²SCAN+rVV10": 1.21, "HSE06-D3(BJ)": 1.56}, "dipole_e_Å": 0.49}, {"state": "the path's end", "is": "a minimum", "energy_eV": -1.58, "lengths_Å": {"Te73–Ga5": 2.58, "C74–As2": 1.99, "Te73–C74": 4.25}, "bonded_neighbours_Å": {"As2": "C74 1.99, Ga4 2.43, Ga14 2.47, Ga5 2.51", "Ga5": "As17 2.45, As3 2.45, As2 2.51, Te73 2.58", "Te73": "C81 2.18, Ga5 2.58", "C74": "H79 1.09, H80 1.09, C75 1.51, As2 1.99"}, "bader_charges_e": {"As2": -0.27, "Ga5": 0.71, "Te73": -0.1, "C74": -0.23, "sum over the atoms from the gas": -0.44}, "gap_eV": {"r²SCAN+rVV10": 1.34, "HSE06-D3(BJ)": 1.79}, "dipole_e_Å": 0.07}]}, "structures": {"about": "Positions in Å of the reacting groups and the atoms that hold them, with the vacuum along +z. The slab is periodic in its plane, so two bonded atoms may be printed a cell apart. The minima and saddles are r²SCAN+rVV10's.", "the path's start": "As2 4.03 1.18 15.51; As3 8.01 1.11 15.45; Ga4 2.03 2.34 14.84; Ga5 6.05 2.54 15.09; Ga14 4.00 -0.01 13.36; As17 6.00 4.14 13.26; Te73 6.27 4.11 17.37; C74 5.80 2.40 18.63; C75 6.22 2.58 20.07; H76 5.94 1.69 20.65; H77 7.30 2.69 20.16; H78 5.75 3.45 20.53; H79 4.72 2.27 18.52; H80 6.29 1.55 18.15; C81 8.41 3.95 17.69; C82 8.93 4.93 18.72; H83 10.01 4.82 18.81; H84 8.73 5.96 18.41; H85 8.48 4.77 19.70; H86 8.58 2.91 17.95; H87 8.83 4.14 16.70", "the saddle": "As2 4.01 1.23 15.39; As3 7.96 1.13 15.46; Ga4 1.95 2.36 14.82; Ga5 6.06 2.66 15.17; Ga14 4.01 -0.09 13.31; As17 6.00 4.15 13.26; Te73 6.23 4.16 17.45; C74 4.66 1.68 17.94; C75 4.18 1.03 19.17; H76 3.12 0.79 19.09; H77 4.74 0.13 19.41; H78 4.26 1.72 20.02; H79 4.11 2.51 17.53; H80 5.58 1.38 17.48; C81 8.37 3.88 17.76; C82 8.90 4.80 18.84; H83 9.98 4.66 18.94; H84 8.72 5.85 18.59; H85 8.44 4.59 19.80; H86 8.53 2.83 17.98; H87 8.81 4.11 16.78", "the path's end": "As2 4.05 1.44 15.20; As3 7.98 1.12 15.49; Ga4 1.85 2.42 14.83; Ga5 6.18 2.76 15.29; Ga14 4.01 -0.11 13.27; As17 6.01 4.13 13.27; Te73 6.09 4.11 17.49; C74 4.06 0.42 16.90; C75 3.15 -0.79 16.96; H76 2.11 -0.53 16.75; H77 3.46 -1.54 16.24; H78 3.19 -1.24 17.95; H79 3.82 1.16 17.67; H80 5.11 0.14 17.04; C81 8.23 3.93 17.88; C82 8.65 4.87 18.99; H83 9.72 4.78 19.17; H84 8.44 5.91 18.73; H85 8.13 4.64 19.92; H86 8.43 2.89 18.11; H87 8.72 4.19 16.94"}, "run_times": ["relaxations with the learned potential PET-MAD and D3(BJ) (72 atoms): 32 s on 8 vCPUs (AMD EPYC).", "search for the step's paths with the learned potential PET-MAD and D3(BJ) (87 atoms): 2,681 s on 16 vCPUs (AMD EPYC).", "r²SCAN+rVV10 relaxation in our DFT code, with the learned potential PET-MAD choosing the steps, 7 runs (72 to 87 atoms): 72 to 219 s each on 16 vCPUs (AMD EPYC, Intel Xeon).", "r²SCAN+rVV10 single point in our DFT code, with a search for lower electronic states, 10 runs (72 to 87 atoms): 143 to 1,098 s each on 16 vCPUs (AMD EPYC, AMD EPYC 9755, Intel Xeon, Intel Xeon 6975P-C).", "r²SCAN+rVV10 relaxation of a molecule in our DFT code, with the learned potential PET-MAD choosing the steps (15 atoms): 37 s on 8 vCPUs (AMD EPYC).", "r²SCAN+rVV10 single point of a molecule in our DFT code, with a search for lower electronic states (15 atoms): 90 s on 8 vCPUs (Intel Xeon).", "r²SCAN+rVV10 search for saddles and their ends in our DFT code, with the learned potential PET-MAD choosing the steps (87 atoms): 4,952 s on 16 vCPUs (Intel Xeon).", "search for the lowest product with the learned potential PET-MAD and D3(BJ) (87 atoms): 364 s on 16 vCPUs (Intel Xeon).", "rev-vdW-DF2 single point in our DFT code, with a search for lower electronic states, 2 runs (72 to 87 atoms): 117 to 188 s each on 16 vCPUs (AMD EPYC).", "RPBE single point in our DFT code, with a search for lower electronic states, 2 runs (72 to 87 atoms): 109 to 193 s each on 16 vCPUs (AMD EPYC, AMD EPYC 9755).", "HSE06-D3(BJ) single point in our DFT code, with a search for lower electronic states (87 atoms): 28 s on one H100.", "ωB97M-V single point in our DFT code, with a search for lower electronic states (87 atoms): 73 s on one H100.", "rev-vdW-DF2 single point of a molecule in our DFT code, with a search for lower electronic states (15 atoms): 21 s on 8 vCPUs (AMD EPYC).", "RPBE single point of a molecule in our DFT code, with a search for lower electronic states (15 atoms): 26 s on 8 vCPUs (Intel Xeon).", "HSE06-D3(BJ) single point of a molecule in our DFT code, with a search for lower electronic states (15 atoms): 58 s on 8 vCPUs (Intel Xeon).", "ωB97M-V single point of a molecule in our DFT code, with a search for lower electronic states (15 atoms): 158 s on 8 vCPUs (Intel Xeon).", "HSE06-D3(BJ) single point in our DFT code, with a search for lower electronic states (72 atoms): 21 s on one H200.", "ωB97M-V single point in our DFT code, with a search for lower electronic states (72 atoms): 57 s on one H200.", "rev-vdW-DF2 single points on 3 structures in our DFT code, with a search for lower electronic states (87 atoms): 591 s on 16 vCPUs (Intel Xeon 6975P-C).", "RPBE single points on 3 structures in our DFT code, with a search for lower electronic states (87 atoms): 559 s on 16 vCPUs (Intel Xeon).", "HSE06-D3(BJ) single points on 3 structures in our DFT code, with a search for lower electronic states (87 atoms): 82 s on one H100.", "ωB97M-V single points on 3 structures in our DFT code, with a search for lower electronic states (87 atoms): 217 s on one H100.", "r²SCAN+rVV10 force constants by finite differences in our DFT code, 4 runs (72 to 87 atoms): 669 to 7,022 s each on 16 vCPUs (AMD EPYC, Intel Xeon, Intel Xeon 6975P-C).", "r²SCAN+rVV10 force constants by finite differences in our DFT code (15 atoms): 448 s on 8 vCPUs (Intel Xeon)."]}